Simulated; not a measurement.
{"reaction": "[Cu(C₆H₄N₃)(H₂O)] + C₆H₄N₃⁻ ⇌ [Cu(C₆H₄N₃)₂]⁻ + H₂O", "what": "Binding of C₆H₄N₃⁻, to give Cu(I) with 2 × benzotriazole, at a net charge of −1", "ligand": {"name": "benzotriazole", "as_a_neutral_molecule": "C₆H₅N₃", "SMILES_without_its_movable_protons,_and_with_its_donors_numbered": "c12ccccc1[n-:1][n:2][n:3]2"}, "about": "An equilibrium in water at 25 °C and infinite dilution, of the sort that decides what wet etches, cleans and polishes dissolve and keep in solution. A complex here has one central atom, and is given in its lowest form found, with whatever number of bound waters that has. Ions and ligands are crossed to fill series, so many of these species would really precipitate, polymerise or react further, or form too slowly to be seen, and none of that is considered.", "series": ["Binding of C₆H₄N₃⁻, to give M(I) with 2 × benzotriazole, at a net charge of −1", "Binding of L, with a charge of −1, to give Cu(I) with 2 × L, at a net charge of −1", "Binding of C₆H₄N₃⁻, to give Cu(I) with n × benzotriazole, at a net charge of +1 − n"], "method": {"solvent": "There are two models of the water, both inside a continuum. The fuller one gives each solute 12 explicit outer waters, beyond any that are bound to its centre. The other has no outer waters. The continuum has no hydrogen bonds, and hydrates small or highly charged ions too weakly, so without outer waters a reaction that neutralises charge is often too favourable by many powers of ten.", "structures": "The learned potential OrbMol-v2, with a cheap continuum and corrections from DFT, searched the number of bound waters, the donors, the protons' places, the shape and the conformation. The lowest forms were then relaxed in B3LYP-D4 by PySCF, in C-PCM water with SMD's radii, with def2-SVP on H to F, def2-TZVP on heavier atoms (less the main groups' f functions), and diffuse functions on N, chalcogens and halogens. They were ranked by their free energy in ωB97M-V, the main method, less 8 kJ/mol for each bound water, which is our estimate of its gain from outer waters. The lowest was given outer waters, as were any close second and any likely form with one or two more bound waters, which may last only among outer ones. The lowest of those was then taken, by that method and the potential's vibrations, or by DFT's own where those were in doubt. It's used in every method. The model with no outer waters uses the form from which that cluster was begun, which needn't be its own lowest. Except under its clusters, a species is described below as it is with no outer waters.", "outer_waters": "The learned potential searched about 250 arrangements of the outer waters on that form, and B3LYP-D4 relaxed the whole of the likeliest cluster in which the solute keeps its protons and ligands. Its vibrations are from one-sided differences of DFT's forces, less the potential's estimate of their anharmonic error. A solute X has the chemical potential of X(H₂O)₁₂, less that of (H₂O)₁₂ at a twelfth of the liquid's concentration. One minimum so stands for the liquid's many arrangements. Bound waters may come off as it relaxes, which leaves more than 12 outer ones, and those further ones are subtracted at water's own chemical potential. The solute's conformation isn't searched again among the waters, so it may keep an inner hydrogen bond that they would really open. A free ligand, or an ion with only water's ligands, usually has the mean of two or three independent searches. Any CCSD(T) value with outer waters is ωB97M-V's, plus what CCSD(T) changes in the reaction without them, in which each proton is for this counted as H₃O⁺ less H₂O. There is none if a species has another form among the waters.", "free_energies": "All methods share the terms for nuclear motion: a rigid rotor with B3LYP-D4's unscaled harmonic vibrations, from differences of its forces, with Grimme's free-rotor entropy for modes under about 100 cm⁻¹. Small imaginary wavenumbers, which waters' nearly free turns often give, count as real. The terms include the spin's multiplicity and the symmetry number, which for a complex and its clusters is that of its donors on the nearest ideal polyhedron, halved if it's chiral and its ligand isn't. A linear complex has the whole molecule's, if that is larger. Other forms, conformers and orbital degeneracy aren't counted. Solutes are at 1 mol/L, and water is the pure liquid.", "energies": "Final energies are single points by PySCF, in the def2-TZVPD basis with density fitting, in SMD's continuum of water at 25 °C, with SMD18's radii for Br and I and at least 2 Å for each metal. Elements past Kr have def2's scalar-relativistic core potentials, and there is no other relativity, no spin–orbit coupling and no counterpoise correction. The second continuum is C-PCM, with 1.2 times the van der Waals radii (1.32 Å for H, and at least 2.4 Å for metals) and no surface tensions. The values in a vacuum are on the same structures. There most ions with two or more negative charges don't bind their last electrons, which only the basis holds in.", "water": "With outer waters, a water molecule's chemical potential is the step from (H₂O)₁₂ to (H₂O)₁₃, by the means of about 16 searches of each. Without them, it's that of one molecule in the continuum, at 55.34 mol/L.", "properties": "Charges, spins and Wiberg's bond orders are of ωB97M-V's orbitals in SMD, in intrinsic atomic orbitals that are built on the free atoms' Hartree–Fock orbitals. The frontier levels are that calculation's too, where the lowest empty one is often a diffuse state, and the dipole is about the centre of mass.", "tests": "Of 464 species that were searched again with twice the starts, 13 came out over 14 kJ/mol lower with outer waters, which is 2.5 powers of ten in a constant, and 13 as much higher. The largest fall was 25 kJ/mol. Of 925 searches of outer waters on ions that had several, 1 ended over 25 kJ/mol above their middle one, or the lower of two. Such a stray is left out, but wouldn't be noticed in a complex with a ligand, which nearly always has only one. In 189 reactions with no outer waters, ωB97M-V/def2-QZVPPD was 2.9 kJ/mol from the main method on average (4.2% of their free energies' mean size). In 189 reactions with no outer waters, ωB97M-V by Psi4 was 0.9 kJ/mol from the main method on average (1.3% of their free energies' mean size).", "runs": "The runs below include those on rival forms, whose warnings needn't apply to the forms that are used."}, "results": [{"model": "with 12 outer waters", "equation": "[Cu(C₆H₄N₃)(H₂O)] + C₆H₄N₃⁻ ⇌ [Cu(C₆H₄N₃)₂]⁻ + H₂O", "known_error": "Against 553 binding constants that were measured, or follow from measured constants, ωB97M-V's values with 12 outer waters were 2.5 powers of ten off on average (50% of their mean size), with a mean error of +1.8. The other methods' average misses were: PBE0-D3(BJ) 3.3, r²SCAN-D4 2.9, CCSD(T) 2.5 (on 131). Between like-charged cases that differ only in the ion or the ligand, the 2741 changes were off by 67% of their measured mean size, and 92% of the 1754 of a power of ten or more had the right sign. Within one oxidation state, the 2708 changes were off by 67% of their measured mean size, and 92% of the 1736 of a power of ten or more had the right sign. The check of ωB97M-V, whose marks were 2 powers of ten, 50% and 85%, was missed. For the 270 with a ligand that we class, like this one, as binding by one donor, the mean error was +0.3, with a standard deviation of 1.9. For the 16 with this case's charges, the mean error was −0.1, with a standard deviation of 2.0. For the 5 with this ion, the mean error was −1.1, with a standard deviation of 1.3. Too few have this ligand to give an error for those.", "scatter": "Independent searches of one solute's outer waters scatter by about 6 kJ/mol, which here is a standard deviation of about 1.5 in the value.", "log₁₀ K of binding": {"ωB97M-V": 7.1, "PBE0-D3(BJ)": 6.6, "r²SCAN-D4": 6.1}, "agreement": "The 3 methods agree in sign, and span 1.0, or 14% of ωB97M-V's value. They share the structures and the model of the water, whose errors aren't in that spread."}, {"model": "with no outer waters", "equation": "[Cu(C₆H₄N₃)(H₂O)] + C₆H₄N₃⁻ ⇌ [Cu(C₆H₄N₃)₂]⁻ + H₂O", "known_error": "Against 553 binding constants that were measured, or follow from measured constants, ωB97M-V's values with no outer waters were 9.3 powers of ten off on average (185% of their mean size), with a mean error of +9.3. The other methods' average misses were: PBE0-D3(BJ) 10.0, r²SCAN-D4 10.1, LC-ωPBE-D3(BJ) 10.4, CCSD(T) 9.1 (on 188). Between like-charged cases that differ only in the ion or the ligand, the 2741 changes were off by 121% of their measured mean size, and 93% of the 1754 of a power of ten or more had the right sign. Within one oxidation state, the 2708 changes were off by 120% of their measured mean size, and 93% of the 1736 of a power of ten or more had the right sign. The check of ωB97M-V, whose marks were 2 powers of ten, 50% and 85%, was missed. For the 270 with a ligand that we class, like this one, as binding by one donor, the mean error was +6.9, with a standard deviation of 5.1. For the 16 with this case's charges, the mean error was +8.7, with a standard deviation of 4.2. For the 5 with this ion, the mean error was +1.9, with a standard deviation of 2.8. Too few have this ligand to give an error for those.", "log₁₀ K of binding": {"ωB97M-V": 9.1, "PBE0-D3(BJ)": 10.3, "r²SCAN-D4": 10.9, "LC-ωPBE-D3(BJ)": 10.8}, "agreement": "The 4 methods agree in sign, and span 1.8, or 20% of ωB97M-V's value. They share the structures and the model of the water, whose errors aren't in that spread.", "in_another_continuum": {"ωB97M-V in C-PCM": 10.5}}], "free_energy's_parts_kJ_per_mol": {"ωB97M-V energy in a vacuum": -201.9, "ωB97M-V SMD solvation": 128.5, "B3LYP-D4 nuclear motion, with spin and symmetry": 21.6, "total with no outer waters": -51.8, "ωB97M-V change to the model with outer waters": 11.6, "total with 12 outer waters": -40.2}, "species": [{"species": "[Cu(C₆H₄N₃)(H₂O)]", "spin": "singlet", "coordination_number": 2, "shape": "linear", "opposite_each_other": ["H₂O and ring N (like atom 1) of C₆H₄N₃"], "bonds_to_the_centre": [{"donor": "ring N (like atom 1) of C₆H₄N₃", "B3LYP-D4_lengths_Å": [1.868], "ωB97M-V_bond_orders": [0.33]}, {"donor": "H₂O", "B3LYP-D4_lengths_Å": [1.922], "ωB97M-V_bond_orders": [0.19]}], "ωB97M-V_charges_e": {"Cu": 0.7, "C₆H₄N₃": -0.81, "H₂O": 0.11}, "most_positive_proton": {"on": "O", "ωB97M-V_charge_e": 0.447, "B3LYP-D4_bond_length_Å": 0.973}, "ωB97M-V_levels_eV": {"highest filled": -8.424, "lowest empty": 0.627}, "ωB97M-V_dipole_D": 13.32, "ωB97M-V_SMD_solvation_energy_kJ_per_mol": -115.3, "B3LYP-D4_zero_point_energy_kJ_per_mol": 314.5, "symmetry_number": 1, "searched": {"relaxations by the learned potential": 660, "constitutions ranked by DFT": 39, "forms that DFT began to relax": 13}, "other_forms": [{"form": "[Cu(C₆H₄N₃)(H₂O)]", "spin": "singlet", "shape": "linear", "donors": {"ring N (like atom 2) of C₆H₄N₃": 1, "H₂O": 1}, "free_energy_above_it_with_no_outer_waters_kJ_per_mol": {"ωB97M-V": 7.5, "PBE0-D3(BJ)": 6.9, "r²SCAN-D4": 4.7, "LC-ωPBE-D3(BJ)": 8.6}}, {"form": "[Cu(C₆H₅N₃)(OH)]", "spin": "singlet", "shape": "linear", "donors": {"ring N (like atom 1) of C₆H₅N₃": 1, "OH": 1}, "the_ligands'_movable_protons_are_on": {"ring N (like atom 1)": 1}, "free_energy_above_it_with_no_outer_waters_kJ_per_mol": {"ωB97M-V": 13.5, "PBE0-D3(BJ)": 9.2, "r²SCAN-D4": 1.0, "LC-ωPBE-D3(BJ)": 4.8}}], "forms_compared_with_outer_waters": {"about": "Each is from its own search, and as DFT left it. Their free energies are by ωB97M-V and the learned potential's vibrations, and are unsure by about 10 kJ/mol. ", "forms": [{"form": "[Cu(C₆H₄N₃)(H₂O)]", "spin": "singlet", "shape": "linear", "donors": {"ring N (like atom 1) of C₆H₄N₃": 1, "H₂O": 1}, "free_energy_kJ_per_mol": 0}, {"form": "[Cu(C₆H₄N₃)(H₂O)]", "spin": "singlet", "shape": "linear", "donors": {"ring N (like atom 2) of C₆H₄N₃": 1, "H₂O": 1}, "free_energy_kJ_per_mol": 4}]}, "its_clusters_with_outer_waters": [{"hydrogen_bonds_given_to_the_outer_waters": 2, "hydrogen_bonds_taken_from_them": 3, "ωB97M-V_charge_on_them_e": -0.01, "B3LYP-D4_bonds_to_the_centre_Å": {"ring N (like atom 1) of C₆H₄N₃": [1.877], "H₂O": [1.909]}, "ωB97M-V_chemical_potential_less_that_with_no_outer_waters_kJ_per_mol": -7.6}]}, {"species": "C₆H₄N₃⁻", "spin": "singlet", "ωB97M-V_most_negative_donor's_charge_e": -0.39, "ωB97M-V_levels_eV": {"highest filled": -8.042, "lowest empty": 1.337}, "ωB97M-V_dipole_D": 9.48, "ωB97M-V_SMD_solvation_energy_kJ_per_mol": -246.2, "B3LYP-D4_zero_point_energy_kJ_per_mol": 244.1, "symmetry_number": 2, "searched": {"relaxations by the learned potential": 176, "constitutions ranked by DFT": 1, "forms that DFT began to relax": 2}, "its_clusters_with_outer_waters": [{"hydrogen_bonds_given_to_the_outer_waters": 0, "hydrogen_bonds_taken_from_them": 5, "ωB97M-V_charge_on_them_e": -0.36, "ωB97M-V_chemical_potential_less_that_with_no_outer_waters_kJ_per_mol": -1.6}, {"hydrogen_bonds_given_to_the_outer_waters": 0, "hydrogen_bonds_taken_from_them": 5, "ωB97M-V_charge_on_them_e": -0.35, "ωB97M-V_chemical_potential_less_that_with_no_outer_waters_kJ_per_mol": -9.4}, {"hydrogen_bonds_given_to_the_outer_waters": 0, "hydrogen_bonds_taken_from_them": 4, "ωB97M-V_charge_on_them_e": -0.36, "ωB97M-V_chemical_potential_less_that_with_no_outer_waters_kJ_per_mol": -2.5}]}, {"species": "[Cu(C₆H₄N₃)₂]⁻", "spin": "singlet", "coordination_number": 2, "shape": "linear", "bonds_to_the_centre": [{"donor": "ring N (like atom 1) of C₆H₄N₃", "B3LYP-D4_lengths_Å": [1.879, 1.879], "ωB97M-V_bond_orders": [0.29, 0.29]}], "ωB97M-V_charges_e": {"Cu": 0.65, "C₆H₄N₃, on average": -0.83}, "ωB97M-V_levels_eV": {"highest filled": -8.201, "lowest empty": 0.992}, "ωB97M-V_dipole_D": 12.44, "ωB97M-V_SMD_solvation_energy_kJ_per_mol": -202.2, "B3LYP-D4_zero_point_energy_kJ_per_mol": 499.7, "symmetry_number": 2, "searched": {"relaxations by the learned potential": 308, "constitutions ranked by DFT": 24, "forms that DFT began to relax": 9}, "other_forms": [{"form": "[Cu(C₆H₄N₃)₂]⁻", "spin": "singlet", "shape": "linear", "donors": {"ring N (like atom 2) of C₆H₄N₃": 1, "ring N (like atom 1) of C₆H₄N₃": 1}, "free_energy_above_it_with_no_outer_waters_kJ_per_mol": {"ωB97M-V": 5.7, "PBE0-D3(BJ)": 5.3, "r²SCAN-D4": 2.8, "LC-ωPBE-D3(BJ)": 7.1}}], "B3LYP-D4_harmonic_wavenumbers_cm⁻¹": "2i 19 27 73 87 149 155 206 225 226 279 305 348 442 444 449 457 552 554 590 593 652 656 689 697 769 770 797 797 798 798 881 882 921 921 978 980 1012 1012 1016 1018 1067 1070 1124 1125 1144 1144 1150 1156 1255 1258 1284 1284 1312 1312 1346 1347 1429 1429 1475 1475 1518 1519 1625 1625 1664 1665 3178 3178 3186 3186 3195 3195 3201 3201", "B3LYP-D4_atoms_Å": "Cu 0.000 0.000 0.000; C -3.009 -2.271 -1.530; C -3.710 -2.817 -2.626; C -3.243 -2.506 -3.894; C -2.106 -1.672 -4.087; C -1.410 -1.128 -3.018; C -1.881 -1.442 -1.728; N -1.452 -1.093 -0.478; N -2.271 -1.675 0.416; N -3.205 -2.381 -0.178; H -4.582 -3.457 -2.477; H -3.756 -2.908 -4.772; H -1.778 -1.457 -5.108; H -0.538 -0.487 -3.164; C 3.214 2.466 0.376; C 4.212 3.289 -0.187; C 4.224 3.415 -1.568; C 3.272 2.744 -2.387; C 2.287 1.932 -1.845; C 2.271 1.802 -0.442; N 1.464 1.103 0.412; N 1.895 1.332 1.665; N 2.932 2.138 1.676; H 4.942 3.803 0.442; H 4.980 4.042 -2.047; H 3.325 2.876 -3.471; H 1.556 1.417 -2.472", "forms_compared_with_outer_waters": {"about": "Each is from its own search, and as DFT left it. Their free energies are by ωB97M-V and the learned potential's vibrations, and are unsure by about 10 kJ/mol. ", "forms": [{"form": "[Cu(C₆H₄N₃)₂]⁻", "spin": "singlet", "shape": "linear", "donors": {"ring N (like atom 1) of C₆H₄N₃": 2}, "free_energy_kJ_per_mol": 0}, {"form": "[Cu(C₆H₄N₃)₂]⁻", "spin": "singlet", "shape": "linear", "donors": {"ring N (like atom 2) of C₆H₄N₃": 1, "ring N (like atom 1) of C₆H₄N₃": 1}, "free_energy_kJ_per_mol": 17}]}, "its_clusters_with_outer_waters": [{"hydrogen_bonds_given_to_the_outer_waters": 0, "hydrogen_bonds_taken_from_them": 5, "ωB97M-V_charge_on_them_e": -0.37, "B3LYP-D4_bonds_to_the_centre_Å": {"ring N (like atom 1) of C₆H₄N₃": [1.88, 1.881]}, "ωB97M-V_chemical_potential_less_that_with_no_outer_waters_kJ_per_mol": -9.6}], "the_first_cluster's_B3LYP-D4_atoms_Å": "Cu 0.000 0.000 0.000; C -3.548 -1.550 -1.316; C -4.341 -2.329 -2.185; C -3.697 -2.923 -3.257; C -2.299 -2.757 -3.479; C -1.509 -1.994 -2.634; C -2.158 -1.387 -1.540; N -1.704 -0.599 -0.524; N -2.749 -0.307 0.260; N -3.857 -0.855 -0.182; H -5.412 -2.456 -2.012; H -4.269 -3.537 -3.957; H -1.843 -3.250 -4.341; H -0.438 -1.866 -2.800; C 3.475 1.780 1.177; C 4.638 2.539 0.931; C 4.915 2.854 -0.390; C 4.066 2.434 -1.454; C 2.920 1.689 -1.225; C 2.635 1.365 0.116; N 1.610 0.673 0.699; N 1.822 0.672 2.020; N 2.918 1.318 2.337; H 5.287 2.860 1.748; H 5.805 3.440 -0.629; H 4.331 2.711 -2.477; H 2.267 1.367 -2.038; O -1.512 1.814 4.343; H -0.900 2.593 4.321; H -0.919 1.028 4.247; O -2.071 -1.599 2.759; H -2.245 -1.008 1.997; H -2.898 -1.509 3.306; O -4.416 -1.208 4.061; H -4.970 -1.029 3.263; H -4.308 -0.335 4.507; O 0.319 3.834 4.000; H 1.146 3.375 4.286; H 0.291 3.752 3.020; O 0.094 -0.378 3.924; H 0.690 -0.051 3.197; H -0.636 -0.891 3.501; O -2.007 -3.908 1.189; H -2.238 -3.585 0.306; H -2.045 -3.107 1.762; O -2.439 2.135 1.741; H -2.567 1.263 1.302; H -2.186 1.934 2.672; O 2.566 2.442 4.868; H 2.166 1.720 5.404; H 2.806 2.010 4.009; O -0.131 3.542 1.239; H 0.500 2.975 0.772; H -0.950 2.992 1.323; O 1.276 0.371 6.269; H 0.821 -0.020 5.485; H 1.879 -0.320 6.580; O -3.993 1.248 5.286; H -3.971 1.186 6.252; H -3.074 1.503 5.021; O -5.851 -0.742 1.726; H -5.191 -0.806 0.979; H -6.501 -1.439 1.547"}], "run_times": ["a search by a learned potential (OrbMol-v2, with a cheap continuum), with single points by B3LYP-D4 in C-PCM water in PySCF (20 atoms): 279 s on 16 vCPUs (Intel Xeon).", "relaxation of the likeliest forms by B3LYP-D4 in C-PCM water, in PySCF, 2 runs (20 to 23 atoms): 605 to 707 s each on 8 vCPUs (AMD EPYC).", "a search by a learned potential (OrbMol-v2, with a cheap continuum), with single points and forces by B3LYP-D4 in C-PCM water in PySCF, 3 runs (20 to 33 atoms): 402 to 1,575 s each on 16 vCPUs (AMD EPYC, Intel Xeon).", "a search by a learned potential (OrbMol-v2, with a cheap continuum), with single points by B3LYP-D4 in C-PCM water in PySCF, 2 runs (3 to 13 atoms): 18 to 128 s each on 8 vCPUs (AMD EPYC).", "relaxation of the likeliest forms by B3LYP-D4 in C-PCM water, in PySCF, 2 runs (3 to 13 atoms): 17 to 59 s each on 4 vCPUs (AMD EPYC).", "vibrations by B3LYP-D4 in C-PCM water, in PySCF, 2 runs (3 to 13 atoms): 5 to 371 s each on 4 vCPUs (AMD EPYC).", "def2-TZVPD single points in PySCF, in four functionals in SMD water, and in ωB97M-V also in C-PCM and a vacuum, 5 runs (3 to 17 atoms): 11 to 643 s each on 4 vCPUs (AMD EPYC, Intel Xeon).", "vibrations by B3LYP-D4 in C-PCM water, in PySCF, 5 runs (17 to 27 atoms): 224 to 1,544 s each on 16 vCPUs (AMD EPYC, Intel Xeon).", "a search for forms with more bound waters by a learned potential (OrbMol-v2, with a cheap continuum), with single points by B3LYP-D4 in C-PCM water in PySCF, 2 runs (23 to 33 atoms): 185 to 340 s each on 8 vCPUs (AMD EPYC, Intel Xeon).", "a search of outer waters by a learned potential (OrbMol-v2, with a cheap continuum), 9 runs (49 to 66 atoms): 922 to 2,020 s each on 32 vCPUs (AMD EPYC).", "relaxation with outer waters by B3LYP-D4 in C-PCM water, in PySCF, 6 runs (49 to 56 atoms): 421 to 1,087 s each on 16 vCPUs (AMD EPYC, Intel Xeon).", "def2-TZVPD single points in PySCF, in three functionals in SMD water, 3 runs (53 to 56 atoms): 966 to 1,167 s each on 32 vCPUs (AMD EPYC).", "vibrations with outer waters by B3LYP-D4 in C-PCM water, in PySCF, 12 runs (49 to 63 atoms): 1,008 to 4,321 s each on 32 vCPUs (AMD EPYC, Intel Xeon).", "def2-TZVPD single points in PySCF, in three functionals in SMD water, 3 runs (49 atoms): 663 to 1,036 s each on 16 vCPUs (AMD EPYC).", "relaxation of the likeliest forms by B3LYP-D4 in C-PCM water, in PySCF (33 atoms): 1,622 s on 16 vCPUs (AMD EPYC).", "def2-TZVPD single points in PySCF, in four functionals in SMD water, and in ωB97M-V also in C-PCM and a vacuum, 4 runs (27 atoms): 1,305 to 1,584 s each on 8 vCPUs (AMD EPYC).", "relaxation with outer waters by B3LYP-D4 in C-PCM water, in PySCF, 3 runs (63 to 66 atoms): 1,238 to 1,699 s each on 32 vCPUs (AMD EPYC).", "def2-TZVPD single points in PySCF, in three functionals in SMD water, 3 runs (63 to 66 atoms): 1,268 to 1,554 s each on 60 vCPUs (AMD EPYC, Intel Xeon)."]}